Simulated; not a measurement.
{"formula": "La2Ir3CuGa4", "space_group": "P-4m2", "property": "orbital make-up of the electronic states", "method": {"name": "r²SCAN, with Löwdin's projections of the states", "program": "our DFT code", "known_error": "In our tests on 61 crystals, our DFT code and VASP agreed within 0.05 eV on a centre and 1 point on a share nine times in ten, but another choice of orbitals often changes a share by 10 to 60% of itself, and typically moves a centre by 0.1 eV, or by 0.3 for an early metal's d and 0.7 for a metal's p."}, "notes": ["Our DFT code projects the states on free atoms' orbitals, made orthogonal by Löwdin's method, and our own script averages over energy, so counts and shares are approximate.", "A shell's centre is the mean energy of the middle 80% of its filled states, over all its element's atoms, and its marks are the means around their 10% and 90% points. Its count includes its share of the bonds, so a formally empty shell has one too.", "Energies are from the Fermi level, and states are counted down to −12 eV, or −17 for La 5d, Ga 4s and Ga 4p. A shell may have gaps between its marks, so its centre is a mean and needn't be a level. Weight in a distant band can pull a mark far out, and the centre too.", "Densities of states are of both spins, and are converged to about 5%, except beside narrow peaks and in dips. Those at the Fermi level are averaged over about 0.1 eV, so beside a steep edge they take in its tail.", "The rest of the states lies in shells that aren't named, such as most elements' outer s, or in no orbital, as between the atoms. Most metals' empty p shells aren't projected on, so their neighbours' counts and shares take in part of that weight.", "The d shell of La is wide enough to take in part of the neighbours' states, so its weight in the filled states and at the Fermi level can be too high.", "The f shell of La is empty in the free atom, so its count is mixed in from other states, and its weight in the filled states and at the Fermi level depends much on the projection.", "These states are calculated without spin–orbit coupling, which would split Ir 5d."], "structure": {"cell": {"a": 4.272, "c": 10.334}, "sites": [["La", "2g", 0, 0.5, 0.2491], ["Ir", "1a", 0, 0, 0], ["Ir", "2g", 0, 0.5, 0.6331], ["Cu", "1b", 0.5, 0.5, 0], ["Ga", "1c", 0.5, 0.5, 0.5], ["Ga", "1d", 0, 0, 0.5], ["Ga", "2g", 0, 0.5, 0.8769]], "relaxed_in": "r²SCAN", "starting_structure": "a calculated one from the Alexandria database"}, "values": {"filled_shells": {"La 5d": {"electrons_per_atom": 2.0, "centre_eV": -2.92, "lower_mark_eV": -7.1, "upper_mark_eV": -0.4}, "La 4f": {"electrons_per_atom": 0.2, "centre_eV": -1.94, "lower_mark_eV": -4.5, "upper_mark_eV": -0.2}, "Ir 5d": {"electrons_per_atom": 8.1, "centre_eV": -2.64, "lower_mark_eV": -4.5, "upper_mark_eV": -1.3}, "Cu 3d": {"electrons_per_atom": 9.7, "centre_eV": -3.34, "lower_mark_eV": -4.1, "upper_mark_eV": -2.5}, "Ga 4s": {"electrons_per_atom": 1.2, "centre_eV": -6.98, "lower_mark_eV": -8.9, "upper_mark_eV": -2.4}, "Ga 4p": {"electrons_per_atom": 2.1, "centre_eV": -3.26, "lower_mark_eV": -6.4, "upper_mark_eV": -0.5}}, "states_at_the_fermi_level_per_eV_per_atom": 0.67, "mean_states_per_eV_per_atom_in_ranges_from_the_fermi_level": {"−1.5 to 0 eV": 0.49, "−0.3 to 0 eV": 0.6, "0 to 0.3 eV": 0.73, "0 to 1.5 eV": 0.56}, "shares_at_the_fermi_level_percent": {"Ga 4p": 31, "Ir 5d": 28, "La 5d": 24, "Ga 4s": 4, "La 4f": 3, "Cu 3d": 2, "the rest": 7}, "states_at_the_fermi_level_per_eV_per_atom_of_its_element": {"La 5d": 0.8, "La 4f": 0.11, "Ir 5d": 0.62, "Cu 3d": 0.17, "Ga 4s": 0.067, "Ga 4p": 0.53}}, "ground_state": {"method": "r²SCAN", "program": "our DFT code", "energy_above_hull_meV_per_atom": 46, "magnetic_order": "none"}, "notes_on_the_results": {"notes": ["Within 1.5 eV of the Fermi level the density of states, per eV and atom and averaged over about 0.1 eV, is highest (0.75) at +0.10 eV. It stays above half of that from −0.93 to +1.28 eV. Within 1.5 eV of the Fermi level it is lowest (0.35) at −1.00 eV."]}, "run_times": {"this_property": ["Our DFT code, r²SCAN single point with density of states (10 atoms, 256 k-points, 1,575-point k-mesh for the density of states): 27 s on 16 vCPUs (AMD EPYC)."]}}